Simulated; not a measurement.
{"formula": "La6Ir3O", "space_group": "Cmc2_1", "property": "relaxed structure and formation energy", "method": {"name": "r²SCAN", "program": "our DFT code", "known_error": "On alloys and other crystals with few anions or none in our tests, it missed measured formation enthalpies by 0.05 eV per atom and volumes by 1.5% on average. Its competing phases and elements may have used one too. Put on one zero, their energies agreed within 0.13 meV per atom in nine of ten, but about one magnetic run in fifty ended in another state."}, "notes": ["A learned potential took the relaxation's first steps, and DFT finished it. No distortion of lower symmetry was looked for, except any that an order of spins or orbitals brings, so the crystal may be unstable against one.", "The values with spin–orbit coupling rest on a further run, with no atom moved. All the others leave it out. In our tests on six compounds, our DFT code and VASP differed by 0.01 eV per atom on average in the coupling's effect on the formation energy.", "The hull is built from a list of measured and predicted phases of these elements, in the same method. Most of those were relaxed by a learned potential and then loosely by DFT, which in a few left the potential's cell as it was.", "In our tests the cohesive energies of 22 transition metals missed by 0.4 eV per atom on average, and a compound carries its elements' errors in proportion.", "The states at the Fermi level are averaged over about 0.1 eV.", "A label such as La1 counts that element's sites, in the structure's order.", "The formation energy is relative to double hcp La, fcc Ir and O₂ molecules.", "Our list of phases has no other structure of this formula, so none was compared."], "values": {"formation_energy_eV_per_atom": -1.189, "energy_above_hull_meV_per_atom": 19, "cohesive_energy_eV_per_atom": 5.97, "band_gap_eV": 0.0, "states_at_fermi_level_per_eV_per_atom": 0.67, "unenhanced_sommerfeld_coefficient_mJ_per_K2_per_mol_of_atoms": 1.58, "density_g_per_cm3": 8.37, "volume_Å3_per_atom": 28.3, "magnetic_order": "none", "formation_energy_with_spin_orbit_eV_per_atom": -1.171, "band_gap_with_spin_orbit_eV": 0.0, "states_at_fermi_level_with_spin_orbit_per_eV_per_atom": 0.63, "dimensions_of_bonding": 3, "is_polar": true, "nearest_neighbours_Å": {"La–O": 2.39, "La–Ir": 2.83}, "neighbours": {"La1": "1 O at 2.39 Å, 4 Ir (2 at 2.99 and 2 at 3.37 Å) and 7 La at 3.72 to 3.82 Å", "La2 and La3": "1 O at 2.39 to 2.46 Å, 3 Ir at 2.87 to 3.13 Å and 5 La at 3.60 to 3.88 Å", "La4": "4 Ir at 2.83 to 3.13 Å and 5 La at 3.55 to 3.81 Å", "Ir1": "7 La (2 at 2.87, 2 at 2.92 and 3 at 3.13 Å)", "Ir2": "7 La at 2.83 to 3.37 Å", "O": "4 La (3 at 2.39 and 1 at 2.46 Å) [OLa₄ tetrahedron, angles 98 to 118°]"}, "lowest_mixture_of_other_formulas": [{"formula": "La5Ir3", "space_group": "P4/ncc", "share_of_atoms": 0.533, "formation_energy_eV_per_atom": -0.729, "structure_is_from": "the Materials Project"}, {"formula": "La2Ir", "space_group": "Pnma", "share_of_atoms": 0.3, "formation_energy_eV_per_atom": -0.685, "structure_is_from": "Alexandria"}, {"formula": "La2O3", "space_group": "P-3m1", "share_of_atoms": 0.167, "formation_energy_eV_per_atom": -3.683, "structure_is_from": "the Materials Project"}], "energy_above_that_mixture_meV_per_atom": 19}, "structure": {"cell": {"a": 11.343, "b": 14.436, "c": 6.913}, "sites": [["La", "4a", 0, 0.0512, 0], ["La", "4a", 0, 0.2132, 0.4935], ["La", "8b", 0.1587, 0.2762, 0.9688], ["La", "8b", 0.1655, 0.4723, 0.4756], ["Ir", "4a", 0, 0.3913, 0.7515], ["Ir", "8b", 0.1776, 0.108, 0.7039], ["O", "4a", 0, 0.2031, 0.1382]], "relaxed_in": "r²SCAN", "before_relaxation": {"source": "a calculated one from the Alexandria database", "space_group": "Cmc2_1", "cell": {"a": 11.414, "b": 14.428, "c": 6.931}, "sites": [["La", "4a", 0, 0.0502, 0], ["La", "4a", 0, 0.2156, 0.4889], ["La", "8b", 0.159, 0.2748, 0.9669], ["La", "8b", 0.1658, 0.4719, 0.4733], ["Ir", "4a", 0, 0.3921, 0.7522], ["Ir", "8b", 0.1754, 0.1071, 0.6984], ["O", "4a", 0, 0.2027, 0.135]]}}, "notes_on_the_results": {"notes": ["The relaxed crystal is itself among the listed phases, one from Alexandria.", "No lower state came from starting with parallel or opposed spins."]}, "run_times": {"relaxation_and_ground_state": ["The learned potential PET-MAD, first guess at the structure, which DFT may not use (20 atoms): 13 s on 4 vCPUs (AMD EPYC).", "Our DFT code, r²SCAN single point, 2 runs (20 atoms): 38 s (54 k-points, light settings) and 57 s (16 k-points, spin-polarised) on 4 vCPUs (AMD EPYC).", "Our DFT code, r²SCAN single point, 11 runs (20 atoms): from 33 s to 49 s (both of those: 54 k-points, spin-polarised, light settings) on 16 vCPUs (AMD EPYC), summing to 7.3 min.", "Our DFT code, r²SCAN relaxation (20 atoms, 80 k-points, 7 steps): 2.0 min on 16 vCPUs (AMD EPYC).", "Our DFT code, r²SCAN single point with band energies (20 atoms, 90 k-points, bands at 91 k-points): 87 s on 16 vCPUs (AMD EPYC).", "Our DFT code, r²SCAN single point with density of states (20 atoms, 54 k-points, 432-point k-mesh for the density of states): 67 s on 16 vCPUs (AMD EPYC).", "Our DFT code, r²SCAN+SOC single point with density of states (20 atoms, 54 k-points, 432-point k-mesh for the density of states): 3.4 min on 16 vCPUs (AMD EPYC).", "Together these used 4.2 vCPU-hours."]}}